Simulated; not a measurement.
{"formula": "BP", "space_group": "F-43m", "property": "relaxed structure and ground state", "method": {"name": "HSEsol", "program": "dft", "in_general": "The crystal is relaxed with density functional theory in a plane-wave PAW code, using HSEsol, a hybrid of PBEsol with a quarter of exact exchange at short range, with spin. DFT starts from a learned potential's guess (PET-MAD or PET-OMat) where that lies near the starting structure, and from the starting structure too where the guess goes far. A few collinear magnetic orders are tried wherever a moment survives, and the relaxation keeps the starting symmetry unless such an order lowers it. All this is at 0 K, for perfectly ordered crystals, without zero-point energy, spin–orbit coupling, a Hubbard U or long-range dispersion forces. Here r²SCAN relaxes each crystal first and searches its magnetic orders. HSEsol then relaxes it again on a coarser k-mesh, and its energy is corrected to the usual mesh by the change that r²SCAN shows between the two. In HSE06, where we tested it, that leaves an error of about 2 meV per atom in an insulator, and up to 20 in a metal. Where both functionals give a crystal no moments and a gap of over 0.15 eV, and r²SCAN shows that the coarser mesh displaces its structure, that is corrected in the same way.", "caveats": ["HSEsol keeps HSE06's screening length, which HSE06's authors chose partly by its agreement with 13 solids' measured band gaps, and this crystal may have been among them."]}, "values": {"volume_Å3_per_atom": 11.44, "density_g_per_cm3": 3.03, "formation_energy_eV_per_atom": -0.505, "band_gap_eV": 1.87, "least_direct_gap_eV": 4.34, "magnetic_order": "none"}, "structure": {"cell": {"a": 4.507}, "sites": [["B", "4a", 0, 0, 0], ["P", "4c", 0.25, 0.25, 0.25]], "relaxed_in": "HSEsol", "starting_structure": "a measured one from the Crystallography Open Database", "before_relaxation": {"space_group": "F-43m", "cell": {"a": 4.55}, "sites": [["B", "4a", 0, 0, 0], ["P", "4c", 0.25, 0.25, 0.25]]}}, "measured": ["Measured at an unlisted temperature: a = 4.538 Å (Wyckoff, Crystal Structures, volume 1, 1963; COD 9008835). The relaxed volume is 2.0% smaller.", "The calculation began from the structure of COD 1541726 (Nature (London) 179, 1075, 1957)."], "notes_on_the_results": {"notes": ["Relaxed BP: space group F-43m, 2 atoms in the primitive cell, 11.44 Å³ per atom, 3.03 g/cm³", "Neighbours: B has 4 P at 1.95 Å. P has 4 B at 1.95 Å.", "Formation energy: −0.505 eV per atom, from α-rhombohedral B (space group R-3m) and black P (space group Cmce; measured enthalpies start from red P or else from white P, which lies higher).", "Magnetism: no moments.", "r²SCAN had relaxed the crystal to 11.67 Å³ per atom.", "Band gap (HSEsol): 1.87 eV, indirect, from Γ to a point near k = (0.83, 0, 0). The least direct gap is 4.34 eV, at Γ. On this structure r²SCAN's gap is 1.38 eV, and its least direct gap is 3.63 eV. Here k is in the reciprocal axes of the conventional cell."]}, "run_times": {"this_calculation": ["r²SCAN single point, 4 runs (2 atoms): from 1 s (12×12×12 k-mesh) to 2 s (7×7×7 k-mesh, spin-polarised) on 4 vCPUs (Intel Xeon), summing to 5 s.", "r²SCAN relaxation (2 atoms, 7×7×7 k-mesh, 4 steps): 2 s on 4 vCPUs (Intel Xeon 6975P-C).", "HSEsol relaxation (2 atoms, 6×6×6 k-mesh, 4 steps): 13 s on 16 vCPUs (Intel Xeon).", "r²SCAN single point with band energies, 2 runs (2 atoms, 7×7×7 k-mesh): 1 s (bands at 97 k-points) and 1 s (bands at 13 k-points) on 4 vCPUs (Intel Xeon).", "HSEsol single point with band energies (2 atoms, 9×9×9 k-mesh, bands at 2 k-points): 9 s on 16 vCPUs (Intel Xeon).", "Together these used 6.5 vCPU-minutes."]}}